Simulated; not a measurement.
{"formula": "C20H24N6NiO4", "space_group": "P-1", "property": "refractive index and optical absorption", "method": {"name": "r²SCAN+rVV10 by independent particles, moved to HSE06's gap, without excitons, local fields, phonons or spin–orbit coupling", "program": "dft"}, "notes": ["The onsets rest on HSE06's gap, which is too narrow in such crystals, and leave out excitons, which lower a real edge and so take back much of that error, or reverse it. In our two tests, that gap lay 0.3 and 0.4 eV above the measured edge of absorption.", "Coordinates of k are in the reciprocal axes of the conventional cell."], "caution": "Some of these results are doubtful; see the notes after them.", "structure": {"cell": {"a": 8.015, "b": 8.301, "c": 7.976, "alpha": 112.61, "beta": 92.4, "gamma": 92.28}, "sites": [["N", "2i", 0.0189, 0.7864, 0.0287], ["N", "2i", 0.128, 0.8969, 0.8042], ["N", "2i", 0.2728, 0.6473, 0.6485], ["H", "2i", 0.0676, 0.3233, 0.5612], ["H", "2i", 0.1194, 0.5426, 0.9013], ["H", "2i", 0.1416, 0.0901, 0.7384], ["H", "2i", 0.1667, 0.1384, 0.4195], ["H", "2i", 0.1681, 0.3309, 0.3725], ["H", "2i", 0.2478, 0.478, 0.1071], ["H", "2i", 0.3164, 0.711, 0.5714], ["H", "2i", 0.3101, 0.188, 0.0468], ["H", "2i", 0.3176, 0.7976, 0.2558], ["H", "2i", 0.4132, 0.0929, 0.5615], ["H", "2i", 0.4363, 0.1511, 0.2154], ["H", "2i", 0.5245, 0.1558, 0.0191], ["Ni", "1a", 0, 0, 0], ["C", "2i", 0.1068, 0.6745, 0.9083], ["C", "2i", 0.1766, 0.281, 0.4807], ["C", "2i", 0.1749, 0.7413, 0.7811], ["C", "2i", 0.3367, 0.3467, 0.5949], ["C", "2i", 0.3634, 0.5277, 0.1903], ["C", "2i", 0.3807, 0.5255, 0.678], ["C", "2i", 0.4035, 0.7065, 0.2729], ["C", "2i", 0.4328, 0.2159, 0.1191], ["C", "2i", 0.4472, 0.2318, 0.622], ["C", "2i", 0.4717, 0.4089, 0.212], ["O", "2i", 0.0538, 0.2527, 0.849], ["O", "2i", 0.1887, 0.9684, 0.6882]], "relaxed_in": "r²SCAN+rVV10", "starting_structure": "a measured one from the Crystallography Open Database"}, "values": {"refractive_index_at_long_wavelengths": 1.83, "electronic_permittivity": 3.35, "refractive_index_at_589_nm": 1.91, "refractive_index_at_589_nm_by_polarisation": {"at 44° from a": 1.73, "at 34° from c": 1.9, "at 24° from b": 2.07}, "birefringence_at_long_wavelengths": 0.261, "birefringence_at_589_nm": 0.339, "abbe_number": 11, "onset_of_direct_absorption_at_1_per_μm_eV": 2.94, "onset_above_band_gap_eV": 0.03, "onset_of_direct_absorption_at_10_per_μm_eV": 2.94, "direct_absorption_at_589_nm_per_μm": 0, "efficiency_of_an_ideal_solar_cell_0.5_μm_thick_by_direct_absorption_percent": 2.2}, "ground_state": {"method": "r²SCAN+rVV10", "program": "dft", "energy_above_hull_meV_per_atom": 278, "magnetic_order": "none"}, "notes_on_the_results": {"notes": ["The shift to HSE06's gap, of 1.21 eV, is probably set by d or f levels. It would then be false for the other transitions, and this spectrum far from the real one.", "Every transition is moved up by 1.21 eV, which makes the least direct gap 2.94 eV, as in HSE06. The band gap in HSE06 is 2.91 eV, and without phonons nothing is absorbed between the two.", "The transition across r²SCAN+rVV10's least direct gap, at a point near k = (0.5, 0.13, −0.3), is weak: its Kane energy 2|p|²/m is 0.09 eV, as a mean over polarisations. No transition at that point up to 3.0 eV higher has a mean Kane energy of 1 eV. But absorption is strong just above that gap, so the transition across the least direct gap doesn't describe the edge.", "Some polarisation reaches 1 per μm at 2.94 eV, and each has done so by 3.86 eV. But they don't all reach it at once until 4.47 eV.", "Up to 10 eV, the mean ε₂, smoothed by 0.1 eV, has peaks of 3.3 at 4.0 eV, 2.5 at 4.6 eV, 1.9 at 5.0 eV and 5.7 at 6.6 eV.", "Sunlight (AM1.5G) offers 2.4 mA/cm² above the band gap of 2.91 eV, of which a film 500 nm thick on a mirror, with no reflection at its front, absorbs 0.9. With only the radiative loss of a perfect absorber with that gap, a film's efficiency would be 2.2%.", "If this gap lies between the filled and the empty d levels of Ni, HSE06 may overstate it, since in pyrite it sets such levels over 1 eV farther apart than GW does (Zhang and Jiang, 2021, Front. Chem. 9, 747972). The onsets would then be too high, and the index too low.", "The remaining notes are on the crystal's structure and ground state.", "Its volume ends 7% smaller and its cell's c ends 7% shorter than in the measured structure from which it began. The calculation leaves out thermal and zero-point expansion.", "In our tests on crystals of molecules, so narrow a gap in r²SCAN+rVV10 was typically 40 to 50% narrower than HSE06's."], "on_the_method": {"known_error": "In our test on pyrite, in which so large a shift was set by d levels, this method put the edge of absorption over 1 eV too high."}}, "run_times": {"this_property": ["HSE06 single point with band energies (55 atoms, 3×3×3 k-mesh, bands at 10 k-points): 66 s on 32 vCPUs (Intel Xeon).", "r²SCAN+rVV10 single point with independent-particle optics (55 atoms, 36 k-points, 18-point k-mesh for the optics, 218 bands, k·p interpolation between the k-points): 21 s on 16 vCPUs (AMD EPYC).", "r²SCAN+rVV10 single point with independent-particle optics (55 atoms, 36 k-points, 1 k-point for the optics, 75 empty bands): 46 s on 16 vCPUs (Intel Xeon).", "Together these used 53 vCPU-minutes."]}}